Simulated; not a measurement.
{"material": "amorphous SiO₂/largely crystalline HfO₂ with an oxide layer of 50% La and 50% Ta", "family": "dipole layers between amorphous silica and largely crystalline hafnia", "design": {"dopant": "La", "codopant": "Ta", "share": 50}, "added_cations_1e14_per_cm2": {"La": 3.63, "Ta": 3.63}, "method": "Learned potentials made this structure. NEP89 quenched the two films, and PET-MAD relaxed them, and then, with every mass set to 25 u, melted the middle of the stack at 5000 K, held it at 3200 K for 4.5 ps, cooled it to 1400 K in 9 ps and then to 100 K, and relaxed it. r²SCAN at 500 eV (PAW, Γ point, dipole correction) then relaxed it for up to 12 steps, towards 0.12 eV/Å. Atoms tagged 0 stayed where the potentials put them, and those tagged 2 moved as one body. The undoped stacks' and crystalline oxides' values were calculated beforehand in the DFT code, with the same PAW files. A threshold shift is the vacuum step of a blank, which is the same stack with a layer of HfO₂, less this stack's.", "check_against_measurements": "This method missed its check: for six elements, differences between mean shifts were 0.32 V off, where 0.25 was allowed and predicting no change gives 0.44. That supports a large change's direction, and not its size. The other quantities are unchecked.", "limits": "There is no silicon channel, gate metal or fixed charge, and the layer was put at the interface by hand. The potentials have no explicit long-range electrostatics. PET-MAD's energies favour large dipoles more than r²SCAN's do, so it probably exaggerates differences between layers. The slab's free faces can set its gap. The melt's height is fixed by an assumed volume for each oxide, which the added thickness mostly repeats.", "note": "This is one small glass. Its step scatters from glass to glass by 0.6 to 1.2 V, depending on the layer, so only the mean of many is a prediction. A state's shares are as the DFT code divides it among the atoms, and another division would give other shares.", "zero_of_the_shifts": "The blank only adds HfO₂ to HfO₂, which should shift nothing, yet its vacuum step lies 0.26 ± 0.05 V from that of the stack with no layer, for an unknown cause. So the zero of these shifts is unsure by about that much, and those from the blank were mostly more negative than the measured ones.", "threshold_shift_of_all_cells_V": {"mean": -0.384, "standard_error": 0.066, "cells": 128, "mean_from_the_stack_with_no_layer": -0.119}, "r2SCAN": {"vacuum_step_hafnia_less_silica_eV": -0.419, "slab_gap_eV": 4.288, "highest_filled_state_shares": {"O": 0.95, "Si": 0.0, "Hf": 0.04, "Ta": 0.0, "La": 0.0}, "lowest_empty_state_shares": {"O": 0.36, "Si": 0.05, "Hf": 0.0, "Ta": 0.53, "La": 0.05}, "threshold_shift_V": -0.128, "largest_force_left_eV_per_angstrom": 0.507, "dopants": {"La": {"effective_coordination_number": 4.72, "oxygen_bond_angstrom": 2.382, "share_of_its_oxygens_on_Si": 0.18, "share_of_its_oxygens_on_Hf": 0.41}, "Ta": {"effective_coordination_number": 4.17, "oxygen_bond_angstrom": 1.871, "share_of_its_oxygens_on_Si": 0.28, "share_of_its_oxygens_on_Hf": 0.28}}, "Si_O_Si_bridges": 44, "oxygens_on_one_Si": 8, "O_O_bonds": 0}, "structure_from_the_learned_potentials": {"cell_angstrom": [10.5, 10.5, 30.0], "elements": "O O Si Si O O O O O Si O O O Si Si Si O O Si O Si O O Si O Si O Si O O O O O O O Si Si O Si O Si Si Si O O O Si Si O Si O O O O Si O O Si O O O O O O Si O O O O O Si O Hf O O O O Hf Hf Hf O O O O O Hf O Hf O Hf O O O O Hf Hf O O Hf O O O Hf Hf Hf O O O O Hf O O Hf O O Hf Hf O O O O O O O O Hf O Hf O O O O Hf O O O Hf Hf O Hf O O Hf O Ta La O O Ta O O Ta La O O La O O La O O O O O O O O Ta", "tags": "010111000101001111101011001110110110000000100001010000011011101101010011221212221111212121112222121211121222112221121122122111121112122122211212111111111111111111111111", "positions_angstrom": [[4.548, 9.423, 6.419], [9.854, 3.557, 9.453], [1.286, 8.733, 9.028], [0.352, 2.343, 9.87], [5.042, 7.404, 11.203], [3.598, 0.148, 10.225], [8.358, 1.677, 8.589], [8.595, 7.397, 7.882], [8.01, 4.345, 7.694], [4.15, 6.256, 10.48], [7.079, 8.586, 5.929], [0.391, 2.439, 13.024], [4.397, 6.359, 8.806], [4.321, 5.8, 7.309], [7.187, 9.802, 12.634], [2.586, 10.082, 11.333], [10.048, 1.176, 10.591], [5.62, 9.656, 12.392], [1.579, 6.273, 12.409], [0.946, 1.65, 8.571], [9.389, 7.58, 9.294], [2.76, 8.645, 8.34], [5.941, 1.277, 9.798], [4.658, 8.338, 12.504], [8.089, 6.135, 5.703], [7.242, 4.876, 6.35], [7.856, 0.11, 11.422], [4.342, 1.528, 9.847], [4.562, 3.505, 16.234], [6.336, 0.711, 5.447], [2.621, 6.43, 11.145], [2.128, 6.198, 13.949], [6.229, 2.314, 7.486], [7.066, 3.987, 17.237], [5.508, 3.475, 13.278], [0.662, 1.818, 6.96], [0.393, 9.435, 6.353], [3.767, 2.085, 8.421], [6.037, 2.273, 5.889], [2.039, 2.406, 6.384], [8.977, 3.139, 8.158], [6.831, 1.205, 8.487], [0.666, 0.826, 13.28], [0.237, 0.528, 6.054], [6.647, 10.227, 7.866], [4.456, 2.57, 5.748], [3.451, 2.866, 7.004], [9.42, 10.326, 11.132], [1.895, 8.942, 5.911], [4.4, 3.622, 12.161], [9.952, 2.892, 6.875], [6.951, 3.549, 5.377], [3.434, 4.455, 7.286], [9.718, 8.455, 5.76], [8.378, 7.651, 6.295], [4.197, 2.389, 11.164], [0.317, 7.327, 12.38], [3.227, 8.516, 6.766], [10.141, 10.228, 12.61], [0.74, 4.888, 12.196], [2.08, 0.646, 12.444], [3.613, 6.975, 6.439], [1.568, 2.919, 10.728], [4.624, 4.843, 11.093], [6.135, 9.835, 6.369], [8.742, 6.516, 10.361], [0.512, 7.299, 9.204], [9.297, 8.991, 10.172], [0.296, 9.447, 7.966], [5.799, 5.492, 6.743], [1.416, 3.426, 12.258], [1.359, 9.512, 10.431], [1.469, 0.164, 23.093], [5.304, 8.918, 22.614], [1.268, 5.354, 19.038], [0.101, 0.168, 24.566], [3.67, 2.001, 18.917], [9.306, 1.913, 24.193], [1.469, 7.164, 23.092], [9.306, 8.912, 24.196], [6.311, 5.567, 19.03], [8.852, 5.495, 18.988], [5.389, 6.211, 16.262], [6.429, 0.124, 20.942], [5.349, 7.167, 24.572], [7.735, 3.677, 19.251], [8.161, 0.163, 24.622], [5.004, 5.388, 20.566], [2.581, 1.914, 22.809], [10.302, 5.434, 20.489], [8.916, 8.86, 18.996], [9.202, 3.687, 20.738], [0.102, 7.167, 24.566], [8.161, 3.664, 24.62], [4.054, 8.912, 24.197], [6.718, 7.164, 23.098], [3.854, 5.049, 18.668], [0.054, 5.42, 22.609], [2.493, 0.156, 18.997], [7.829, 1.914, 22.81], [8.09, 0.342, 17.154], [6.452, 3.721, 20.909], [5.05, 1.862, 20.478], [1.469, 3.664, 23.092], [5.029, 8.884, 20.408], [8.161, 7.163, 24.623], [5.35, 0.166, 24.571], [7.83, 5.415, 22.809], [3.712, 8.807, 18.667], [7.722, 0.16, 19.238], [7.832, 8.913, 22.81], [5.35, 3.666, 24.572], [4.053, 5.413, 24.198], [3.862, 7.076, 20.49], [1.208, 3.622, 20.971], [4.054, 1.913, 24.199], [7.768, 7.219, 19.431], [6.418, 7.179, 20.985], [0.055, 8.918, 22.61], [5.303, 5.419, 22.615], [1.62, 3.736, 16.123], [0.101, 3.665, 24.564], [2.909, 3.665, 24.62], [7.543, 0.064, 14.003], [9.166, 0.228, 20.66], [10.325, 1.935, 20.478], [6.678, 8.613, 16.029], [6.718, 0.163, 23.099], [9.173, 7.182, 20.861], [2.505, 0.319, 17.031], [7.878, 8.301, 12.704], [2.909, 0.164, 24.621], [2.333, 7.218, 19.075], [0.054, 1.919, 22.607], [2.582, 8.914, 22.806], [1.195, 0.199, 20.865], [9.305, 5.414, 24.194], [6.718, 3.664, 23.098], [5.303, 1.919, 22.614], [2.451, 3.597, 19.362], [6.439, 8.911, 18.986], [2.908, 7.164, 24.619], [10.344, 8.957, 20.485], [2.581, 5.414, 22.808], [6.925, 10.354, 15.777], [10.119, 1.887, 16.59], [10.266, 5.845, 15.666], [3.153, 8.872, 12.207], [8.978, 6.885, 12.2], [3.932, 0.097, 20.531], [8.998, 2.066, 18.834], [1.494, 5.583, 15.708], [7.257, 4.081, 14.69], [5.14, 0.329, 15.831], [1.131, 1.997, 18.885], [3.206, 1.792, 15.543], [1.189, 7.19, 20.878], [4.687, 7.758, 13.969], [4.294, 8.326, 16.131], [2.896, 3.602, 12.927], [0.878, 0.715, 14.851], [2.355, 6.813, 16.935], [3.886, 3.668, 20.821], [6.478, 1.895, 19.079], [8.599, 2.534, 15.239], [1.189, 8.911, 18.951], [8.396, 5.498, 13.131], [5.316, 4.776, 17.333]]}, "structure_after_r2SCAN": {"cell_angstrom": [10.5, 10.5, 30.0], "elements": "O O Si Si O O O O O Si O O O Si Si Si O O Si O Si O O Si O Si O Si O O O O O O O Si Si O Si O Si Si Si O O O Si Si O Si O O O O Si O O Si O O O O O O Si O O O O O Si O Hf O O O O Hf Hf Hf O O O O O Hf O Hf O Hf O O O O Hf Hf O O Hf O O O Hf Hf Hf O O O O Hf O O Hf O O Hf Hf O O O O O O O O Hf O Hf O O O O Hf O O O Hf Hf O Hf O O Hf O Ta La O O Ta O O Ta La O O La O O La O O O O O O O O Ta", "tags": "010111000101001111101011001110110110000000100001010000011011101101010011221212221111212121112222121211121222112221121122122111121112122122211212111111111111111111111111", "positions_angstrom": [[4.548, 9.423, 6.419], [9.858, 3.568, 9.441], [1.286, 8.733, 9.028], [0.374, 2.373, 9.869], [5.051, 7.335, 11.229], [3.584, 0.11, 10.174], [8.358, 1.677, 8.589], [8.595, 7.397, 7.882], [8.01, 4.345, 7.694], [4.133, 6.241, 10.468], [7.079, 8.586, 5.929], [0.422, 2.452, 13.056], [4.397, 6.359, 8.806], [4.321, 5.8, 7.309], [7.138, 9.958, 12.421], [2.59, 10.061, 11.312], [10.108, 1.197, 10.593], [5.589, 9.716, 12.128], [1.612, 6.314, 12.394], [0.946, 1.65, 8.571], [9.391, 7.558, 9.306], [2.76, 8.645, 8.34], [5.926, 1.301, 9.785], [4.698, 8.383, 12.454], [8.089, 6.135, 5.703], [7.242, 4.876, 6.35], [7.861, 0.129, 11.146], [4.326, 1.491, 9.828], [5.076, 4.17, 15.747], [6.336, 0.711, 5.447], [2.594, 6.421, 11.074], [2.332, 6.26, 13.855], [6.229, 2.314, 7.486], [7.455, 4.322, 16.968], [5.514, 3.39, 13.164], [0.662, 1.818, 6.96], [0.393, 9.435, 6.353], [3.767, 2.085, 8.421], [6.037, 2.273, 5.889], [2.039, 2.406, 6.384], [8.977, 3.139, 8.158], [6.831, 1.205, 8.487], [0.691, 0.82, 13.281], [0.237, 0.528, 6.054], [6.647, 10.227, 7.866], [4.456, 2.57, 5.748], [3.451, 2.866, 7.004], [9.447, 10.345, 11.09], [1.895, 8.942, 5.911], [4.367, 3.582, 12.098], [9.952, 2.892, 6.875], [6.951, 3.549, 5.377], [3.434, 4.455, 7.286], [9.718, 8.455, 5.76], [8.378, 7.651, 6.295], [4.12, 2.337, 11.142], [0.346, 7.367, 12.39], [3.227, 8.516, 6.766], [10.106, 10.274, 12.602], [0.771, 4.916, 12.262], [2.071, 0.629, 12.404], [3.613, 6.975, 6.439], [1.565, 2.984, 10.735], [4.579, 4.797, 11.037], [6.135, 9.835, 6.369], [8.74, 6.52, 10.388], [0.512, 7.299, 9.204], [9.355, 8.96, 10.188], [0.296, 9.447, 7.966], [5.799, 5.492, 6.743], [1.424, 3.45, 12.278], [1.349, 9.509, 10.424], [1.817, 0.436, 22.828], [5.652, 9.19, 22.349], [1.646, 5.661, 18.775], [0.448, 0.44, 24.301], [4.071, 2.303, 18.51], [9.654, 2.186, 23.928], [1.816, 7.436, 22.827], [9.654, 9.185, 23.931], [6.719, 5.794, 18.862], [9.235, 5.761, 18.743], [5.974, 6.832, 16.32], [6.772, 0.389, 20.682], [5.697, 7.439, 24.307], [8.1, 3.957, 19.036], [8.509, 0.436, 24.356], [5.328, 5.633, 20.326], [2.929, 2.186, 22.544], [10.673, 5.701, 20.227], [9.302, 9.105, 18.771], [9.549, 3.962, 20.516], [0.449, 7.439, 24.302], [8.508, 3.937, 24.355], [4.401, 9.185, 23.932], [7.065, 7.436, 22.833], [4.25, 5.346, 18.382], [0.401, 5.692, 22.344], [2.892, 0.419, 18.719], [8.177, 2.187, 22.545], [8.618, 0.553, 17.0], [6.784, 3.965, 20.664], [5.412, 2.159, 20.183], [1.816, 3.936, 22.827], [5.419, 9.166, 20.172], [8.508, 7.436, 24.358], [5.697, 0.438, 24.306], [8.178, 5.687, 22.544], [4.108, 9.084, 18.488], [8.096, 0.394, 18.983], [8.179, 9.186, 22.545], [5.697, 3.938, 24.307], [4.401, 5.686, 23.933], [4.234, 7.335, 20.265], [1.574, 3.873, 20.636], [4.402, 2.185, 23.934], [8.158, 7.48, 19.196], [6.784, 7.477, 20.723], [0.402, 9.191, 22.344], [5.651, 5.691, 22.35], [2.189, 3.998, 16.356], [0.448, 3.938, 24.3], [3.256, 3.937, 24.355], [7.445, 0.494, 13.58], [9.529, 0.509, 20.391], [10.711, 2.203, 20.219], [7.055, 9.259, 15.654], [7.066, 0.435, 22.834], [9.543, 7.44, 20.623], [3.121, 0.43, 16.731], [7.881, 8.486, 12.645], [3.257, 0.436, 24.356], [2.72, 7.516, 18.857], [0.401, 2.191, 22.342], [2.93, 9.187, 22.541], [1.558, 0.477, 20.619], [9.653, 5.686, 23.929], [7.065, 3.937, 22.833], [5.65, 2.192, 22.349], [2.79, 3.872, 18.963], [6.808, 9.186, 18.718], [3.256, 7.436, 24.354], [10.723, 9.234, 20.233], [2.929, 5.687, 22.543], [7.436, 11.027, 15.488], [10.417, 2.093, 16.441], [10.715, 5.97, 15.751], [3.16, 8.833, 12.152], [8.981, 7.036, 12.203], [4.294, 0.417, 20.239], [9.395, 2.399, 18.59], [1.934, 5.811, 15.716], [7.287, 4.017, 14.483], [5.723, 1.082, 15.803], [1.51, 2.166, 18.573], [3.708, 2.258, 15.565], [1.548, 7.471, 20.624], [4.837, 7.964, 13.958], [4.807, 8.903, 16.062], [2.916, 3.581, 12.945], [0.904, 0.716, 14.847], [2.773, 7.174, 16.754], [4.208, 3.92, 20.481], [6.875, 2.162, 18.821], [8.544, 2.289, 15.132], [1.577, 9.209, 18.704], [8.402, 5.659, 13.162], [5.76, 5.26, 17.116]]}, "run_times": ["melt and quench of 2 cells with the learned potential PET-MAD, 64 runs (168 atoms): 2,310 to 6,753 s each on 4 vCPUs (AMD EPYC, Intel Xeon).", "r²SCAN relaxation, 128 runs (168 atoms): 128 to 709 s each on 16 vCPUs (AMD EPYC, Intel Xeon).", "HSE06 single point, 4 runs (168 atoms): 451 to 754 s each on 16 vCPUs (AMD EPYC)."]}